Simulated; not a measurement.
{"material": "amorphous Si₁O₁.₄₅N₀.₃₆ on monolayer WS₂", "family": "amorphous insulators on monolayer channels", "design": {"channel": "WS2", "host": "Si", "guest": null, "share": 0.1, "nitrogen": 0.2}, "what": "one periodic stack of amorphous Si₁O₁.₄₅N₀.₃₆ and monolayer WS₂, with two interfaces", "formula": "W12H8N18O71S24Si47", "method": "A stack is periodic, with one perfect trigonal prismatic sheet of 12 formula units between the two faces of a film of the insulator. The film was melted and quenched alone by the learned potential PET-MAD, with every mass set to 25 u, and four hydrogens on each face, which extra anions balance (two H₂O in an oxide). Restraints kept it within 21 Å, the anions apart, and each hydrogen on an anion near its face. That potential, with D3's dispersion, laid the sheet on the film and set the stack's height. Then r²SCAN+rVV10 relaxed its atoms for up to about eight steps at Γ, and r²SCAN at one other k-point lined up the sheet and the film's middle by the potentials at their atoms. The insulator's edges are medians over 6 cells of the glass alone, which PET-MAD quenched and r²SCAN relaxed. They are from PBE0 with 1/ε∞ of exact exchange, in one snapshot of PET-MAD's zero-point and 300 K vibrations. The sheet is cut from the 2H crystal, as r²SCAN+rVV10 relaxes that. Its edges are the free sheet's in HSE06, each moved as spin–orbit coupling moves r²SCAN's. The code is our DFT code, but for the crystal, the spin–orbit shifts and the glass's ε∞, which are VASP's.", "check_against_measurements": {"summary": "This method failed its check, against 20 barriers for holes by photoemission on MoS₂ and WS₂ of one or more layers. A change of insulator was 1.31 eV off (root mean square), where 0.5 was allowed and predicting no change gives 1.28. The values were 1.0 eV off, and the worst, one each of TiO₂ and ZnO, 2.5 eV. Three changes of channel on silica were 0.95 eV off, against 0.57. Six conduction edges by internal photoemission were from 0.4 eV too low to 1.4 eV too high. These figures are from before hydrogen was tethered to the anions in the melt. The channel's gap, which the barrier for electrons subtracts, is unchecked, as are the density, the permittivity and the bonds.", "properties": {}}, "caveats": ["The barriers rest on the dipoles of the film's faces, which the potential and the assumed amount of hydrogen set, and the standard errors leave that out. The potential feels no long-range field, and nothing keeps a film unpolarised. So a stack's barriers are for the film's middle, between faces whose own can differ by 2 eV. An insulator that is grown on a sheet may meet it quite differently, and its screening of the sheet's gap isn't included.", "A stack has a gap if r²SCAN gives it over 0.3 eV at its one k-point. The others are averaged in, and the mean is unsound if they are the majority.", "By our own rule, a cell is partly crystallised if its cations' strongest Bragg peak is over half a perfect crystal's. Glassy ones have 0.15 to 0.4 of it, and some lie between.", "The hybrid's gaps of these glasses can miss those of real films by about 2 eV either way. Silica's is 9.9 eV against a measured 8.9 (Afanas'ev and Stesmans, 2000).", "The quick quench leaves defects in some films, such as molecules of water, or silicon with under four anions."], "against_photoemission": "This very pair wasn't compared. In the check's SiO₂ on monolayer WS₂, the barrier for holes is 0.97 eV above one group's measured value. In the check's SiO₂ on multilayer WS₂, the insulator's conduction edge over the channel's valence edge is 0.59 eV above one group's measured value, and the barrier for holes is 0.85 eV above one group's measured value. Nitrogen moves the valence edge, and this design may miss by another amount.", "this_stack": {"electron_barrier_ev": 2.087, "hole_barrier_ev": 3.213, "r2scan_gap_at_one_k_point_ev": 1.051}, "mean_of_all_stacks": {"electron_barrier_ev": 2.505, "hole_barrier_ev": 2.801, "percent_with_a_gap": 81.25}, "partly_crystallised": false, "strongest_bragg_peak_of_the_cations": 0.189, "closest_pair_across_without_hydrogen": {"atoms": "S–O", "angstrom": 3.02}, "hydrogens_on_no_anion": 0, "oxygens_with_two_or_more_hydrogens": 1, "silicons_with_under_four_anions": 5, "quench_ps": 13.8, "structure_from_learned_potential": {"lattice_angstrom": [[10.97, 0.0, 0.0], [-5.485, 9.5, 0.0], [0.0, 0.0, 27.385]], "sites_fractional": [["W", 0.1665, 0.6683, 0.0566], ["S", 0.8321, 0.3345, 0.0003], ["S", 0.8336, 0.3357, 0.1139], ["W", 0.3326, 0.0013, 0.057], ["S", 0.9988, 0.6676, 0.9999], ["S", 0.9989, 0.6676, 0.1131], ["W", 0.1655, 0.1681, 0.0574], ["S", 0.8329, 0.8351, 0.0003], ["S", 0.8334, 0.8352, 0.1144], ["W", 0.3331, 0.5016, 0.057], ["S", 0.9999, 0.1678, 0.0], ["S", 0.9996, 0.1688, 0.1147], ["W", 0.5001, 0.8353, 0.0571], ["S", 0.1661, 0.5009, 0.9997], ["S", 0.1659, 0.5022, 0.1134], ["W", 0.4988, 0.3347, 0.0572], ["S", 0.1657, 0.0017, 0.0001], ["S", 0.1657, 0.0007, 0.1142], ["W", 0.6658, 0.6686, 0.0574], ["S", 0.3323, 0.3345, 0.0002], ["S", 0.3326, 0.3353, 0.1144], ["W", 0.8334, 0.0023, 0.0573], ["S", 0.4999, 0.6684, 0.0001], ["S", 0.499, 0.6685, 0.1144], ["W", 0.6657, 0.1678, 0.0573], ["S", 0.3334, 0.8349, 0.9997], ["S", 0.3322, 0.8345, 0.1139], ["W", 0.8319, 0.5012, 0.0569], ["S", 0.4995, 0.1687, 0.0001], ["S", 0.4989, 0.1682, 0.1141], ["W", 0.9992, 0.835, 0.057], ["S", 0.6654, 0.5014, 0.0002], ["S", 0.6655, 0.5015, 0.1144], ["W", 0.9996, 0.3338, 0.0568], ["S", 0.6674, 0.0027, 0.0001], ["S", 0.6663, 0.0021, 0.1144], ["O", 0.97, 0.6769, 0.5551], ["Si", 0.961, 0.2532, 0.842], ["Si", 0.5643, 0.215, 0.3557], ["O", 0.1715, 0.9125, 0.5932], ["O", 0.3501, 0.1958, 0.476], ["Si", 0.6073, 0.5274, 0.5737], ["Si", 0.8447, 0.2359, 0.5441], ["O", 0.4586, 0.1311, 0.7246], ["Si", 0.4592, 0.7837, 0.2927], ["O", 0.4197, 0.9245, 0.6628], ["O", 0.8691, 0.7963, 0.4719], ["O", 0.8956, 0.7463, 0.6337], ["O", 0.6704, 0.2439, 0.4015], ["O", 0.6443, 0.2201, 0.3028], ["O", 0.7954, 0.8688, 0.3103], ["O", 0.8235, 0.1133, 0.27], ["Si", 0.5388, 0.9575, 0.3759], ["N", 0.9739, 0.1904, 0.5316], ["O", 0.149, 0.5586, 0.4602], ["Si", 0.2978, 0.0768, 0.5846], ["Si", 0.4511, 0.474, 0.6757], ["Si", 0.4427, 0.8445, 0.7883], ["N", 0.6435, 0.8403, 0.8909], ["Si", 0.5899, 0.0789, 0.552], ["O", 0.3528, 0.1322, 0.6396], ["O", 0.519, 0.6911, 0.2676], ["Si", 0.8968, 0.4176, 0.7676], ["O", 0.5431, 0.9469, 0.2713], ["N", 0.4299, 0.7014, 0.4614], ["O", 0.4664, 0.3643, 0.7107], ["O", 0.1657, 0.7918, 0.3763], ["O", 0.6348, 0.5903, 0.323], ["N", 0.7896, 0.7581, 0.7193], ["N", 0.7083, 0.1782, 0.5036], ["N", 0.4753, 0.7892, 0.3571], ["O", 0.5147, 0.3313, 0.3567], ["O", 0.5925, 0.9908, 0.4309], ["Si", 0.7293, 0.1035, 0.7675], ["Si", 0.1789, 0.7619, 0.2693], ["Si", 0.0428, 0.5094, 0.6652], ["O", 0.8246, 0.1159, 0.8135], ["O", 0.1835, 0.487, 0.3722], ["N", 0.4385, 0.036, 0.3618], ["O", 0.4538, 0.5429, 0.3938], ["N", 0.9541, 0.2509, 0.9016], ["Si", 0.2963, 0.4353, 0.3652], ["O", 0.3021, 0.3894, 0.6472], ["Si", 0.1003, 0.1183, 0.3851], ["Si", 0.0415, 0.1066, 0.5694], ["O", 0.2603, 0.1649, 0.7633], ["N", 0.5929, 0.5652, 0.6351], ["O", 0.092, 0.7377, 0.2182], ["O", 0.6836, 0.681, 0.547], ["O", 0.5248, 0.7552, 0.7924], ["Si", 0.8819, 0.5146, 0.5754], ["O", 0.3979, 0.4714, 0.81], ["O", 0.213, 0.8998, 0.7], ["Si", 0.2772, 0.5526, 0.488], ["O", 0.769, 0.2605, 0.7494], ["Si", 0.2555, 0.9479, 0.3513], ["O", 0.7623, 0.0064, 0.7262], ["O", 0.9661, 0.3927, 0.8148], ["Si", 0.7565, 0.6545, 0.666], ["O", 0.9836, 0.3078, 0.4353], ["Si", 0.8439, 0.0313, 0.3172], ["O", 0.0631, 0.3845, 0.6437], ["Si", 0.0029, 0.8156, 0.5873], ["N", 0.0988, 0.2367, 0.8182], ["O", 0.329, 0.9006, 0.484], ["O", 0.1819, 0.413, 0.2257], ["Si", 0.2821, 0.7964, 0.6926], ["O", 0.7148, 0.4651, 0.5713], ["O", 0.564, 0.005, 0.7777], ["O", 0.1898, 0.6575, 0.6612], ["O", 0.1795, 0.033, 0.3703], ["O", 0.9963, 0.1128, 0.3404], ["Si", 0.4062, 0.0814, 0.488], ["O", 0.3533, 0.4452, 0.3103], ["Si", 0.1337, 0.2925, 0.6591], ["Si", 0.8319, 0.91, 0.4469], ["O", 0.9245, 0.5135, 0.6317], ["Si", 0.323, 0.2951, 0.516], ["O", 0.7594, 0.9261, 0.4971], ["Si", 0.9398, 0.6256, 0.2448], ["O", 0.4574, 0.5877, 0.7162], ["O", 0.7048, 0.0427, 0.3449], ["Si", 0.6048, 0.4884, 0.3864], ["O", 0.3295, 0.7676, 0.7449], ["O", 0.3559, 0.8366, 0.8367], ["O", 0.2275, 0.2798, 0.3874], ["O", 0.5493, 0.4468, 0.8841], ["O", 0.7522, 0.5298, 0.6999], ["O", 0.2967, 0.6545, 0.5353], ["O", 0.9675, 0.5263, 0.3913], ["N", 0.9964, 0.0743, 0.4371], ["O", 0.8414, 0.695, 0.259], ["O", 0.8951, 0.7178, 0.3566], ["O", 0.9933, 0.0056, 0.7578], ["O", 0.4637, 0.4223, 0.543], ["O", 0.5138, 0.4504, 0.2379], ["O", 0.5244, 0.9102, 0.5421], ["O", 0.8548, 0.5384, 0.7826], ["O", 0.9188, 0.4065, 0.5475], ["Si", 0.3985, 0.8061, 0.5056], ["N", 0.7326, 0.8246, 0.8839], ["Si", 0.8087, 0.824, 0.5247], ["O", 0.0021, 0.4851, 0.7218], ["O", 0.3024, 0.7246, 0.2732], ["Si", 0.0459, 0.2347, 0.4734], ["O", 0.8394, 0.4789, 0.2185], ["Si", 0.3644, 0.0327, 0.6807], ["Si", 0.1183, 0.173, 0.7656], ["Si", 0.6161, 0.1465, 0.4524], ["N", 0.2185, 0.1644, 0.5571], ["O", 0.1095, 0.2518, 0.7161], ["N", 0.946, 0.9239, 0.5626], ["Si", 0.0125, 0.6636, 0.3571], ["Si", 0.8439, 0.923, 0.734], ["Si", 0.0655, 0.4682, 0.4137], ["Si", 0.4991, 0.5388, 0.281], ["Si", 0.528, 0.4423, 0.8261], ["Si", 0.7704, 0.6023, 0.7537], ["N", 0.2305, 0.3706, 0.4876], ["Si", 0.5186, 0.7183, 0.409], ["O", 0.2342, 0.919, 0.2925], ["N", 0.642, 0.5853, 0.7908], ["Si", 0.4248, 0.2416, 0.7505], ["Si", 0.6737, 0.0951, 0.2885], ["O", 0.0462, 0.1478, 0.627], ["N", 0.4432, 0.1033, 0.5514], ["N", 0.0295, 0.632, 0.298], ["O", 0.5113, 0.3, 0.8013], ["Si", 0.5005, 0.6064, 0.7739], ["O", 0.6953, 0.8144, 0.4089], ["O", 0.7291, 0.1472, 0.589], ["Si", 0.7995, 0.7234, 0.3123], ["H", 0.5791, 0.4903, 0.2109], ["H", 0.1826, 0.3258, 0.228], ["H", 0.8647, 0.4484, 0.1887], ["H", 0.1793, 0.4273, 0.1909], ["H", 0.4094, 0.8791, 0.8659], ["H", 0.9428, 0.3272, 0.9182], ["H", 0.1909, 0.3011, 0.8353], ["H", 0.5791, 0.3872, 0.8995]]}, "structure_after_r2scan": {"lattice_angstrom": [[10.97, 0.0, 0.0], [-5.485, 9.5, 0.0], [0.0, 0.0, 27.385]], "sites_fractional": [["W", 0.159, 0.6476, 0.0577], ["S", 0.8246, 0.313, 0.0011], ["S", 0.8267, 0.3139, 0.1154], ["W", 0.3257, 0.9808, 0.0587], ["S", 0.9917, 0.6475, 0.0007], ["S", 0.9918, 0.6465, 0.1148], ["W", 0.1582, 0.1471, 0.0584], ["S", 0.8258, 0.8141, 0.0015], ["S", 0.8258, 0.8141, 0.116], ["W", 0.3259, 0.4808, 0.058], ["S", 0.9922, 0.147, 0.0003], ["S", 0.9927, 0.1481, 0.1159], ["W", 0.4925, 0.814, 0.0586], ["S", 0.1589, 0.4801, 0.0004], ["S", 0.1584, 0.481, 0.1143], ["W", 0.4919, 0.3137, 0.0587], ["S", 0.1591, 0.9807, 0.0012], ["S", 0.1588, 0.9807, 0.1159], ["W", 0.6587, 0.6476, 0.0586], ["S", 0.3254, 0.3135, 0.001], ["S", 0.3251, 0.3143, 0.1158], ["W", 0.8265, 0.9814, 0.0586], ["S", 0.4928, 0.6479, 0.001], ["S", 0.4917, 0.6469, 0.1159], ["W", 0.6586, 0.147, 0.0587], ["S", 0.3266, 0.8149, 0.001], ["S", 0.325, 0.8132, 0.1158], ["W", 0.8254, 0.4803, 0.0582], ["S", 0.4923, 0.1473, 0.0013], ["S", 0.4921, 0.1473, 0.1161], ["W", 0.9923, 0.8142, 0.0585], ["S", 0.6585, 0.4804, 0.0013], ["S", 0.6591, 0.4808, 0.1158], ["W", 0.9922, 0.3128, 0.0576], ["S", 0.6595, 0.9813, 0.0013], ["S", 0.6592, 0.9805, 0.116], ["O", 0.9748, 0.6872, 0.5506], ["Si", 0.9713, 0.2697, 0.8422], ["Si", 0.5603, 0.2131, 0.3556], ["O", 0.1671, 0.9233, 0.5921], ["O", 0.3595, 0.2121, 0.4772], ["Si", 0.6175, 0.5486, 0.5692], ["Si", 0.8442, 0.2409, 0.5432], ["O", 0.4587, 0.1351, 0.7249], ["Si", 0.4546, 0.7863, 0.2929], ["O", 0.4262, 0.9321, 0.6637], ["O", 0.8717, 0.8099, 0.4579], ["O", 0.8936, 0.7608, 0.628], ["O", 0.6622, 0.2415, 0.4034], ["O", 0.6448, 0.2156, 0.3051], ["O", 0.8086, 0.8693, 0.3082], ["O", 0.8301, 0.1076, 0.2857], ["Si", 0.5172, 0.9499, 0.3785], ["N", 0.9749, 0.1996, 0.5326], ["O", 0.1352, 0.5575, 0.46], ["Si", 0.297, 0.0867, 0.5851], ["Si", 0.4564, 0.4828, 0.6728], ["Si", 0.4533, 0.8516, 0.7899], ["N", 0.6722, 0.8643, 0.8884], ["Si", 0.588, 0.0835, 0.5526], ["O", 0.349, 0.134, 0.6411], ["O", 0.518, 0.6947, 0.2695], ["Si", 0.9027, 0.4267, 0.7652], ["O", 0.5467, 0.9488, 0.2727], ["N", 0.4119, 0.7038, 0.462], ["O", 0.4794, 0.3752, 0.7072], ["O", 0.1601, 0.7808, 0.3768], ["O", 0.6266, 0.5896, 0.3255], ["N", 0.796, 0.7706, 0.7168], ["N", 0.704, 0.1812, 0.5039], ["N", 0.4488, 0.782, 0.358], ["O", 0.5207, 0.336, 0.3546], ["O", 0.5667, 0.9811, 0.4346], ["Si", 0.7348, 0.1143, 0.769], ["Si", 0.1732, 0.7583, 0.2697], ["Si", 0.0522, 0.5173, 0.6624], ["O", 0.8337, 0.131, 0.8141], ["O", 0.1644, 0.4639, 0.3736], ["N", 0.4267, 0.0362, 0.3633], ["O", 0.4337, 0.5367, 0.3943], ["N", 0.9707, 0.2765, 0.9016], ["Si", 0.2867, 0.427, 0.3642], ["O", 0.3032, 0.3917, 0.6471], ["Si", 0.1172, 0.1278, 0.3893], ["Si", 0.042, 0.1125, 0.5667], ["O", 0.2655, 0.1815, 0.759], ["N", 0.5957, 0.5806, 0.6316], ["O", 0.0818, 0.7319, 0.2192], ["O", 0.6972, 0.6962, 0.5388], ["O", 0.5408, 0.7676, 0.7899], ["Si", 0.8884, 0.5275, 0.5728], ["O", 0.4072, 0.484, 0.8085], ["O", 0.2156, 0.8982, 0.7003], ["Si", 0.2647, 0.5598, 0.4897], ["O", 0.771, 0.2691, 0.7496], ["Si", 0.2454, 0.9401, 0.3533], ["O", 0.7662, 0.0175, 0.7274], ["O", 0.9757, 0.4062, 0.8121], ["Si", 0.7593, 0.6692, 0.6621], ["O", 0.9694, 0.3042, 0.4401], ["Si", 0.8557, 0.0221, 0.335], ["O", 0.0656, 0.3885, 0.6402], ["Si", 0.0002, 0.8262, 0.5809], ["N", 0.1071, 0.2506, 0.8173], ["O", 0.3199, 0.9105, 0.4862], ["O", 0.2227, 0.4435, 0.2262], ["Si", 0.2918, 0.8009, 0.6935], ["O", 0.7221, 0.4818, 0.5713], ["O", 0.57, 0.0151, 0.781], ["O", 0.2059, 0.6596, 0.6627], ["O", 0.1699, 0.0184, 0.3755], ["O", 0.0254, 0.1273, 0.3412], ["Si", 0.4034, 0.0904, 0.4895], ["O", 0.3463, 0.4477, 0.3095], ["Si", 0.1331, 0.294, 0.657], ["Si", 0.817, 0.9117, 0.4274], ["O", 0.9437, 0.5364, 0.6283], ["Si", 0.3269, 0.3104, 0.5163], ["O", 0.7604, 0.9366, 0.4833], ["Si", 0.9334, 0.6155, 0.247], ["O", 0.4617, 0.5949, 0.7142], ["O", 0.6761, 0.032, 0.3528], ["Si", 0.596, 0.4863, 0.3882], ["O", 0.3383, 0.777, 0.7468], ["O", 0.3666, 0.8307, 0.8395], ["O", 0.2574, 0.2817, 0.3859], ["O", 0.5609, 0.4622, 0.8815], ["O", 0.76, 0.5447, 0.6949], ["O", 0.283, 0.6645, 0.5362], ["O", 0.9548, 0.5144, 0.3907], ["N", 0.0406, 0.1037, 0.4438], ["O", 0.8255, 0.672, 0.261], ["O", 0.8861, 0.7032, 0.3571], ["O", 0.9962, 0.0161, 0.7588], ["O", 0.4707, 0.437, 0.542], ["O", 0.5147, 0.4545, 0.2396], ["O", 0.5189, 0.9148, 0.542], ["O", 0.8619, 0.5493, 0.7783], ["O", 0.9146, 0.4115, 0.5461], ["Si", 0.3895, 0.8126, 0.5055], ["N", 0.7685, 0.863, 0.8791], ["Si", 0.8164, 0.8399, 0.5103], ["O", 0.0041, 0.4881, 0.7182], ["O", 0.3024, 0.7295, 0.2685], ["Si", 0.0516, 0.2411, 0.474], ["O", 0.8348, 0.4697, 0.2193], ["Si", 0.3646, 0.0353, 0.6811], ["Si", 0.1213, 0.1846, 0.7643], ["Si", 0.6102, 0.144, 0.4529], ["N", 0.2238, 0.1787, 0.5576], ["O", 0.1034, 0.2567, 0.7144], ["N", 0.9486, 0.9335, 0.5532], ["Si", 0.0063, 0.6546, 0.3577], ["Si", 0.8476, 0.9332, 0.7342], ["Si", 0.0516, 0.4583, 0.4149], ["Si", 0.4939, 0.5409, 0.2823], ["Si", 0.5369, 0.4537, 0.8238], ["Si", 0.7779, 0.6136, 0.7495], ["N", 0.2327, 0.3854, 0.49], ["Si", 0.4914, 0.7058, 0.4085], ["O", 0.223, 0.9118, 0.2943], ["N", 0.65, 0.5938, 0.7873], ["Si", 0.4306, 0.2531, 0.7478], ["Si", 0.6781, 0.0882, 0.2964], ["O", 0.0462, 0.1471, 0.6259], ["N", 0.4431, 0.1114, 0.553], ["N", 0.0275, 0.6244, 0.2987], ["O", 0.5152, 0.3095, 0.7991], ["Si", 0.5092, 0.6161, 0.7715], ["O", 0.6571, 0.7708, 0.4076], ["O", 0.7284, 0.1527, 0.5888], ["Si", 0.7937, 0.7176, 0.3137], ["H", 0.6055, 0.4867, 0.2246], ["H", 0.1891, 0.344, 0.2237], ["H", 0.8727, 0.4252, 0.1989], ["H", 0.2131, 0.4702, 0.1933], ["H", 0.4168, 0.8607, 0.8699], ["H", 0.9529, 0.3518, 0.9154], ["H", 0.2009, 0.3196, 0.8325], ["H", 0.6046, 0.4174, 0.8985]]}, "definitions": "The barrier for holes is the channel's valence edge less the insulator's, and that for electrons is the insulator's conduction edge less the channel's. By our own rule, the glass's valence edge passes over one filled level for every 20 anions, which in oxides usually puts it 0.2 to 0.7 eV under the highest, and with nitrogen can put it further. Its conduction edge passes over up to as many empty levels that are spread over fewer than ten atoms.", "run_times": ["r²SCAN and HSE06 on the channel in our DFT code, 2 runs (3 to 12 atoms): 22 to 28 s each on 16 vCPUs (AMD EPYC, Intel Xeon).", "melt, quench and vibrations of the glass with PET-MAD, 6 runs (121 atoms): 1,526 to 1,768 s each on 4 vCPUs (Intel Xeon).", "r²SCAN relaxation of the glass in our DFT code, 6 runs (121 atoms): 119 to 493 s each on 16 vCPUs (AMD EPYC, Intel Xeon).", "levels of the glass in our DFT code, once with HSE06 and twice with dielectric-dependent PBE0, 6 runs (121 atoms): 172 to 542 s each on 16 vCPUs (AMD EPYC, Intel Xeon).", "melt and quench of the film with PET-MAD, 16 runs (144 atoms): 1,155 to 2,619 s each on 4 vCPUs (AMD EPYC, Intel Xeon).", "relaxation of the sheet on the film with PET-MAD and D3, 16 runs (180 atoms): 574 to 1,350 s each on 4 vCPUs (AMD EPYC).", "r²SCAN+rVV10 relaxation of the stack in our DFT code, 16 runs (180 atoms): 76 to 167 s each on 16 vCPUs (AMD EPYC)."]}